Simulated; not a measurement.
{"formula": "Zr2MoAl3", "space_group": "R-3m", "property": "plasma frequency and Fermi velocity", "method": {"name": "r²SCAN", "program": "The DFT code and BoltzTraP2 26.3.1", "known_error": "In our tests on 28 metals, its plasma frequencies missed the measured ones by 13% in the median and were mostly too high, most of all in the magnets Fe and FeSn, at 1.7 and 2.6 times the measured."}, "notes": ["BoltzTraP2 interpolated the bands from 198 irreducible k-points. The sums over the Fermi surface are at 300 K, without spin–orbit coupling. The plasma frequency is Drude's, unscreened. All electrons are taken to have one mean free path λ, which isn't calculated. Correlations that make electrons heavier are left out.", "These are the figures of the magnetic order that is given, and can change much with that order."], "caution": "The crystal's structure or ground state is in some doubt; see the notes after the results.", "values": {"plasma_frequency_eV": 3.51, "rms_fermi_velocity_1e5_m_per_s": 3.51, "resistivity_times_mean_free_path_1e-16_ohm_m2": 15.4, "lowest_plasma_frequency_eV": 2.87, "highest_plasma_frequency_eV": 4.53, "resistivity_times_mean_free_path_along_best_axis_1e-16_ohm_m2": 10.5, "resistivity_times_mean_free_path_along_worst_axis_1e-16_ohm_m2": 20.1, "spin_polarisation_of_current_percent": 1}, "structure": {"cell": {"a": 5.321, "c": 13.128}, "sites": [["Zr", "6c", 0, 0, 0.3718], ["Mo", "3a", 0, 0, 0], ["Al", "9d", 0.5, 0, 0.5]], "relaxed_in": "r²SCAN", "starting_structure": "a calculated one from the Alexandria database"}, "ground_state": {"method": "r²SCAN", "program": "dft", "energy_above_hull_meV_per_atom": 22, "magnetic_order": "ferromagnetic", "kind_of_order_is_decided_in_this_method": false}, "notes_on_the_results": {"notes": ["The plasma frequency is 2.87 eV in the ab plane and 4.53 along c, with a root mean square of 3.51.", "The resistivity times λ is 20.1 × 10⁻¹⁶ Ω m² in the ab plane and 10.5 along c, with a harmonic mean of 15.4.", "The mean plasma frequency is 2.49 eV for the majority spin and 2.47 eV for the minority spin, which add in squares. In these sums the two spins have 0.32 and 0.37 states per eV and atom, with root-mean-square velocities of 3.67 and 3.36 × 10⁵ m/s. With one relaxation time, the current's spin polarisation is 1%, in favour of the majority spin.", "The remaining notes are on the crystal's structure and ground state.", "The magnetic order is undecided, since the lowest states are too close to rank with confidence. DFT often gives a metal weak moments that the real one lacks, so this one's may not be real."]}, "run_times": {"this_property": ["r²SCAN single point with band energies, 3 runs (6 atoms, 1,024 k-points, spin-polarised): from 9 s (bands at 85 k-points) to 15 s (bands at 320 k-points) on 16 vCPUs (AMD EPYC), summing to 33 s.", "BoltzTraP2, band interpolation and Boltzmann transport, 2 runs (6 atoms): 5 s (8 bands, 85 irreducible k-points) and 5 s (9 bands, 198 irreducible k-points) on 4 vCPUs (AMD EPYC).", "Together these used 9.5 vCPU-minutes."]}}